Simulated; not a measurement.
{"material": "amorphous Sr₀.₉Mg₀.₁O₁ on GaN", "family": "amorphous insulators on GaN and silicon carbide", "design": {"channel": "GaN", "host": "Sr", "guest": "Mg", "share": 0.1, "nitrogen": 0}, "what": "one cell of amorphous Sr₀.₉Mg₀.₁O₁", "formula": "Mg5Sr46O51", "method": "Quenched from the melt with the learned potential PET-MAD, which also gave the vibrations, and relaxed with its cell in r²SCAN (our DFT code). The gap with vibrations is from one snapshot, so its difference from the gap at rest is noisy. A gap is at Γ. It passes over one filled level for every 20 anions, and up to as many empty ones that are spread over fewer than ten atoms. Our DFT code is version 0.2.0, and VASP is version 6.6.1, in our patched build r10. PET-MAD gives forces in two ways, as the gradient of its energy and by a quicker direct prediction, which needn't agree with it. This cell was quenched with the gradient, and the glasses in the method's own check against measurements with the direct forces. The optical permittivity is from r²SCAN in VASP.", "check_against_measurements": {"summary": "Barriers for holes were compared with 18 photoemission values from three groups, mostly of simple oxides on GaN. A change of insulator within one group's values was 0.63 eV off, against 1.03 eV for predicting no change, but among the metal oxides alone it was hardly better than predicting no change. Barriers for electrons failed the same check (1.6 eV off, no better than no change), and oxynitrides, the interface's own dipole and the other properties are unchecked.", "properties": {"barrier for holes": {"bar": "missed, with an error in a change of 0.63 eV, where 0.5 was allowed and predicting no change gives 1.03", "least_change_taken_as_resolved": "0.65 eV"}}, "failed": {"barrier for electrons": "an error in a change of 1.63 eV, against a bar of 0.50 and 1.60 for predicting no change"}}, "known_limit": "Against 12 measured cases on GaN and SiC, ten of this method's conduction edges were within about 0.8 eV, as often high as low. MgO's was about 3 eV too low, and that of an oxide of Al and Ti 1.5 eV too high. So a change in the barrier for electrons between insulators was no better than predicting none.", "caveats": ["By our own rule, a cell is partly crystallised if its cations' strongest Bragg peak is over half a perfect crystal's. Glassy ones have 0.15 to 0.4 of it, and some lie between.", "The hybrid's gaps of these glasses can miss those of real films by about 2 eV either way. Silica's is 9.9 eV against a measured 8.9 (Afanas'ev and Stesmans, 2000), and MgO's barriers on GaN are 2.3 eV for holes and 0.1 for electrons, against a measured 1.2 and 2.8 (Supardan and colleagues, 2019)."], "quench_ps": 13.8, "partly_crystallised": false, "density_g_cm3": 4.263, "optical_permittivity_zz": 3.334, "gap_ev": {"r2scan": 2.667, "hse06": 3.598, "dielectric_dependent_pbe0": 4.74, "dielectric_dependent_pbe0_with_vibrations": 4.552}, "cations": {"Mg": {"anions_around": 3.8, "median_bond_angstrom": 1.973}, "Sr": {"anions_around": 5.196, "median_bond_angstrom": 2.509}}, "largest_force_left_ev_angstrom": 0.046, "structure_from_learned_potential": {"lattice_angstrom": [[12.474, 0.0, 0.0], [0.0, 12.474, 0.0], [0.0, 0.0, 12.474]], "sites_fractional": [["Sr", 0.2549, 0.8287, 0.4691], ["Sr", 0.0122, 0.8374, 0.0021], ["Sr", 0.5107, 0.4501, 0.2413], ["O", 0.4928, 0.9737, 0.7878], ["Sr", 0.758, 0.4407, 0.9966], ["Sr", 0.7035, 0.1748, 0.7025], ["O", 0.1238, 0.9741, 0.364], ["O", 0.1162, 0.2259, 0.1206], ["O", 0.1044, 0.6953, 0.6599], ["Sr", 0.9892, 0.0689, 0.4715], ["Mg", 0.6357, 0.9434, 0.8359], ["Sr", 0.1249, 0.2854, 0.3312], ["O", 0.2743, 0.4342, 0.8815], ["O", 0.8858, 0.2137, 0.7853], ["Sr", 0.4667, 0.95, 0.009], ["O", 0.6344, 0.5746, 0.6573], ["O", 0.3176, 0.4257, 0.2647], ["Sr", 0.4013, 0.1404, 0.7853], ["Sr", 0.9712, 0.559, 0.3711], ["O", 0.885, 0.4893, 0.2049], ["O", 0.298, 0.8914, 0.9087], ["O", 0.124, 0.6739, 0.9129], ["Sr", 0.9081, 0.9079, 0.7263], ["Sr", 0.2456, 0.0884, 0.5093], ["Sr", 0.1337, 0.3248, 0.9494], ["O", 0.1228, 0.4475, 0.4435], ["Sr", 0.7323, 0.6704, 0.8162], ["Sr", 0.2991, 0.9959, 0.2433], ["O", 0.212, 0.1858, 0.8301], ["O", 0.8641, 0.7089, 0.9711], ["O", 0.4802, 0.337, 0.0894], ["O", 0.6552, 0.7978, 0.1998], ["O", 0.8592, 0.9373, 0.5087], ["O", 0.7368, 0.9748, 0.7249], ["Sr", 0.99, 0.7848, 0.5328], ["Mg", 0.9195, 0.3642, 0.8248], ["O", 0.6308, 0.84, 0.4909], ["Mg", 0.7177, 0.9565, 0.5657], ["Sr", 0.4899, 0.9328, 0.5902], ["Sr", 0.0301, 0.0611, 0.2013], ["Sr", 0.5201, 0.3617, 0.6454], ["Sr", 0.9872, 0.3632, 0.5671], ["Sr", 0.7519, 0.8588, 0.0496], ["O", 0.4056, 0.8347, 0.1587], ["O", 0.8529, 0.5031, 0.5244], ["Sr", 0.5021, 0.8056, 0.3289], ["Sr", 0.9902, 0.5787, 0.0549], ["Sr", 0.9911, 0.6028, 0.7753], ["Sr", 0.4318, 0.7817, 0.8098], ["O", 0.3824, 0.6414, 0.9468], ["O", 0.3827, 0.2044, 0.5994], ["Sr", 0.2371, 0.3469, 0.7063], ["O", 0.8712, 0.7266, 0.3619], ["O", 0.6252, 0.0803, 0.5468], ["O", 0.0026, 0.988, 0.8849], ["O", 0.8147, 0.4823, 0.8053], ["O", 0.3643, 0.6817, 0.4025], ["O", 0.8978, 0.923, 0.163], ["O", 0.2952, 0.1837, 0.3435], ["O", 0.955, 0.2009, 0.3236], ["O", 0.3448, 0.8026, 0.6396], ["O", 0.1043, 0.2107, 0.5543], ["Sr", 0.7461, 0.6805, 0.5214], ["Mg", 0.248, 0.583, 0.8966], ["Sr", 0.4593, 0.442, 0.9383], ["Sr", 0.4971, 0.1528, 0.4318], ["O", 0.6199, 0.5418, 0.0884], ["Sr", 0.3337, 0.3569, 0.4435], ["Sr", 0.7119, 0.3954, 0.4279], ["Sr", 0.321, 0.2621, 0.158], ["O", 0.148, 0.9265, 0.1197], ["Sr", 0.5298, 0.7025, 0.0632], ["Sr", 0.9173, 0.3075, 0.1555], ["O", 0.5343, 0.278, 0.8282], ["O", 0.3744, 0.0947, 0.0733], ["O", 0.0515, 0.4032, 0.7424], ["O", 0.6706, 0.0234, 0.9665], ["O", 0.6298, 0.5707, 0.3779], ["O", 0.0859, 0.9597, 0.6273], ["O", 0.1142, 0.6717, 0.1624], ["Sr", 0.5844, 0.1996, 0.0147], ["Sr", 0.2347, 0.5928, 0.2898], ["O", 0.7074, 0.3374, 0.6068], ["O", 0.3611, 0.4722, 0.6018], ["Sr", 0.2537, 0.7691, 0.0567], ["O", 0.5255, 0.3436, 0.4156], ["Sr", 0.1844, 0.8401, 0.7504], ["O", 0.9601, 0.4006, 0.976], ["Sr", 0.2034, 0.0471, 0.9754], ["Sr", 0.0578, 0.1279, 0.7356], ["Sr", 0.4918, 0.6023, 0.5227], ["Mg", 0.758, 0.474, 0.6591], ["O", 0.8595, 0.7284, 0.685], ["O", 0.6076, 0.7989, 0.9076], ["O", 0.1159, 0.6994, 0.4121], ["O", 0.7664, 0.2562, 0.0467], ["Sr", 0.2113, 0.5915, 0.5527], ["Sr", 0.8457, 0.1115, 0.9432], ["O", 0.3932, 0.9625, 0.4197], ["Sr", 0.7415, 0.624, 0.2314], ["Sr", 0.0429, 0.8121, 0.2681], ["Sr", 0.7784, 0.8893, 0.3293]]}, "structure_after_r2scan": {"lattice_angstrom": [[12.524, -0.057, 0.13], [-0.057, 12.602, -0.199], [0.13, -0.199, 12.265]], "sites_fractional": [["Sr", 0.2516, 0.8228, 0.4726], ["Sr", 0.0103, 0.8379, 0.0009], ["Sr", 0.5092, 0.4547, 0.2437], ["O", 0.4944, 0.9749, 0.7893], ["Sr", 0.7614, 0.4365, 0.0012], ["Sr", 0.7041, 0.1855, 0.7014], ["O", 0.1215, 0.9781, 0.3612], ["O", 0.1199, 0.2214, 0.1235], ["O", 0.1002, 0.7019, 0.6524], ["Sr", 0.988, 0.0704, 0.4722], ["Mg", 0.6367, 0.9466, 0.8386], ["Sr", 0.1277, 0.2795, 0.3345], ["O", 0.2791, 0.4301, 0.8833], ["O", 0.8931, 0.2205, 0.7757], ["Sr", 0.4662, 0.9506, 0.0081], ["O", 0.629, 0.5681, 0.6643], ["O", 0.3179, 0.4239, 0.2668], ["Sr", 0.4066, 0.1471, 0.7871], ["Sr", 0.967, 0.5572, 0.3669], ["O", 0.8741, 0.4879, 0.1989], ["O", 0.2987, 0.8871, 0.9067], ["O", 0.1268, 0.6713, 0.9056], ["Sr", 0.9107, 0.9077, 0.7256], ["Sr", 0.2454, 0.0885, 0.5091], ["Sr", 0.1403, 0.3216, 0.9565], ["O", 0.1118, 0.4458, 0.4367], ["Sr", 0.7324, 0.6668, 0.8256], ["Sr", 0.2951, 0.9967, 0.2443], ["O", 0.214, 0.1849, 0.8291], ["O", 0.8634, 0.7103, 0.9749], ["O", 0.4831, 0.3379, 0.0897], ["O", 0.6527, 0.7977, 0.2038], ["O", 0.8607, 0.9383, 0.517], ["O", 0.747, 0.9903, 0.7381], ["Sr", 0.9857, 0.7832, 0.5294], ["Mg", 0.9289, 0.3685, 0.8219], ["O", 0.6308, 0.8383, 0.5019], ["Mg", 0.7183, 0.9582, 0.5775], ["Sr", 0.4864, 0.9335, 0.5915], ["Sr", 0.0258, 0.0594, 0.1993], ["Sr", 0.5224, 0.3749, 0.6465], ["Sr", 0.9802, 0.3588, 0.5631], ["Sr", 0.7505, 0.8637, 0.0539], ["O", 0.4035, 0.8378, 0.1589], ["O", 0.8521, 0.5053, 0.525], ["Sr", 0.4968, 0.8082, 0.3294], ["Sr", 0.9886, 0.5785, 0.0485], ["Sr", 0.9895, 0.6065, 0.769], ["Sr", 0.4355, 0.7782, 0.81], ["O", 0.3824, 0.6418, 0.9447], ["O", 0.3833, 0.2112, 0.6007], ["Sr", 0.2358, 0.3456, 0.7028], ["O", 0.8688, 0.7247, 0.3647], ["O", 0.6242, 0.0763, 0.5523], ["O", 0.9997, 0.9905, 0.888], ["O", 0.8195, 0.4821, 0.8072], ["O", 0.3622, 0.6797, 0.396], ["O", 0.8983, 0.9153, 0.1712], ["O", 0.3006, 0.1808, 0.3433], ["O", 0.9549, 0.2016, 0.3275], ["O", 0.3552, 0.7841, 0.6351], ["O", 0.1053, 0.2115, 0.5541], ["Sr", 0.7398, 0.6761, 0.5258], ["Mg", 0.2501, 0.578, 0.893], ["Sr", 0.4652, 0.4442, 0.941], ["Sr", 0.4995, 0.1518, 0.4379], ["O", 0.6166, 0.5441, 0.0807], ["Sr", 0.3412, 0.3544, 0.4422], ["Sr", 0.7109, 0.399, 0.4209], ["Sr", 0.3251, 0.2597, 0.1584], ["O", 0.1462, 0.9254, 0.1172], ["Sr", 0.5284, 0.7048, 0.0632], ["Sr", 0.9189, 0.3058, 0.1561], ["O", 0.5441, 0.2804, 0.8256], ["O", 0.3727, 0.0958, 0.0661], ["O", 0.055, 0.4166, 0.7322], ["O", 0.6661, 0.0231, 0.9765], ["O", 0.6274, 0.5717, 0.3808], ["O", 0.0978, 0.9585, 0.6259], ["O", 0.113, 0.6681, 0.1577], ["Sr", 0.5866, 0.2009, 0.0147], ["Sr", 0.232, 0.5888, 0.2841], ["O", 0.7067, 0.339, 0.6005], ["O", 0.3572, 0.4766, 0.6001], ["Sr", 0.2525, 0.7686, 0.0538], ["O", 0.529, 0.3374, 0.4067], ["Sr", 0.189, 0.8352, 0.7488], ["O", 0.9669, 0.3954, 0.9766], ["Sr", 0.2046, 0.0455, 0.9737], ["Sr", 0.0618, 0.125, 0.7349], ["Sr", 0.4785, 0.6201, 0.5352], ["Mg", 0.7578, 0.4734, 0.6605], ["O", 0.854, 0.7307, 0.6883], ["O", 0.6084, 0.802, 0.9077], ["O", 0.1143, 0.6967, 0.4081], ["O", 0.769, 0.254, 0.0464], ["Sr", 0.2006, 0.5828, 0.5488], ["Sr", 0.8396, 0.1116, 0.9287], ["O", 0.3885, 0.9605, 0.4236], ["Sr", 0.7378, 0.6265, 0.2299], ["Sr", 0.0436, 0.8106, 0.2669], ["Sr", 0.7774, 0.8851, 0.3374]]}, "run_times": ["r²SCAN and HSE06 on the channel's crystal in our DFT code (4 atoms): 11 s on 16 vCPUs (Intel Xeon).", "melt and quench of the insulator on the channel with PET-MAD, 10 runs (285 atoms): 1,253 to 2,667 s each on 16 vCPUs (AMD EPYC).", "r²SCAN relaxation of the stack in our DFT code, 10 runs (375 atoms): 675 to 1,711 s each on 16 vCPUs (Intel Xeon).", "melt, quench and vibrations of the glass with PET-MAD, on its energy's gradient, 6 runs (102 atoms): 2,313 to 3,398 s each on 4 vCPUs (AMD EPYC).", "r²SCAN relaxation of the glass in our DFT code, 6 runs (102 atoms): 207 to 859 s each on 16 vCPUs (Intel Xeon).", "levels of the glass in our DFT code, once with HSE06 and twice with dielectric-dependent PBE0, 6 runs (102 atoms): 410 to 645 s each on 16 vCPUs (Intel Xeon)."]}